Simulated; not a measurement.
{"property": "formation energy and charge levels of a defect in a 2D semiconductor or insulator", "host": "monolayer InSe (GaSe type)", "formula": "InSe", "defect": "Mg on a site of In", "symbol": "Mg_In", "series": ["Atoms on a site of In, in monolayer InSe, with what is put in changing", "Monolayers with Mg on the site of a cation, with the host changing"], "method": "Plane-wave PAW DFT in our DFT code, on a free-standing monolayer that repeats only in its plane, with no symmetry and no vibrations. r²SCAN+rVV10 made 67 rough relaxations in a cell of 36 sites at one k-point, from different sites, remade bonds, random moves and net spins, and from the lowest neutral shapes among 120 relaxations in the learned potential PET-MAD and in another. r²SCAN+rVV10 relaxed the lowest few at each charge in the main cell of 144 sites at Γ, and HSE06, which has no dispersion here, relaxed the lowest few of those, and each charge's shape at the next. r²SCAN+rVV10 also tried HSE06's lowest. rev-vdW-DF2 relaxed only r²SCAN+rVV10's lowest, or failing that HSE06's. Each of these three functionals has its own lattice, which is held. Forces were brought under 0.025 eV/Å. The charges from −2 to +2 were tried. The screened hybrid is a single point on HSE06's structure. It is r²SCAN with a share of exact exchange that follows the sheet's calculated screening, from 14% at short range to 100% at long range. Spin–orbit coupling is only in the values that name it, which are single points with any moment along the normal. Each listed charge's lowest state in the main cell was tested by our DFT code's search for lower electronic states. A charged cell is corrected to a lone defect by our own form of the dielectric-slab correction (after Komsa and others, Phys. Rev. X 4, 031044), with r²SCAN+rVV10's static polarisabilities and the far atoms' potentials.", "lab_check_and_known_error": "This kind missed its lab check for levels, sites and ionisation energies, and passed it for the type of doping. The levels were measured by tunnelling in Mo and W dichalcogenides on substrates, while these sheets are free, and are themselves uncertain by 0.1 to 0.35 eV. With spin–orbit shifts added, HSE06's one-electron levels missed 21 measured depths by 0.30 eV on average (14% of the gap, against a mark of 10%), mostly by being shallower, and ordered 87% of clearly different pairs rightly. Its charge transition levels missed 12 by 0.29 eV (15%), the screened hybrid's by 0.27 (14%), and both ordered only 55% rightly. HSE06 had the measured type of doping in 24 of 26 cases, and the site, shape or spin in 10 of 14, some of them measured on thicker crystals, and two hosts' ionisation energies missed by 3% on average. Before doubtful measurements were set aside those were 25 of 29, 10 of 15 and, for three hosts, 6%. No formation energy was checked against a measurement. In r²SCAN+rVV10, and mostly in Mo and W dichalcogenides, a cell about twice as large moved formation energies and levels by 0.02 eV on average (under 1% of the mean energy or gap), though a shallow carrier's can move by 0.2. In that functional VASP repeated 49 formation energies to 0.02 eV on average (0.7% of their mean size), and 99 levels to under 0.01 eV (0.3% of the gap). In 59 cases from across this kind, a search with three times the starts found an HSE06 state that was over 0.1 eV lower (4% of a typical gap) at 10 of 195 charges, by up to 0.85 eV, though at none in a Mo or W dichalcogenide.", "definitions": "A defect counts as named while its guests stay near their sites and no other atom leaves its own by most of a bond. Other defects of the same atoms, such as swaps, weren't searched in full. Charge transition levels are thermodynamic, between the lowest shapes and spins found at each charge, and include the weakly screened energy of charging a sheet in vacuum. Of the band gaps, only the screened hybrid's and G₀W₀'s have that energy too, so a level just beyond another method's edge (a negative depth) can be inside a free sheet's gap. The screened hybrid's depths can be a few tenths of an eV too large, as its gap is mostly wider than G₀W₀'s and lacks spin–orbit coupling. A substrate or a dielectric would narrow the gap, and make donors and acceptors shallower. A carrier spreads over the cell if its mean weight on the outer half of the atoms is over 60% of that on all. A charge that is only such a carrier isn't counted, and a method that doesn't hold a charge has no value for its levels. A defect that is positive at mid-gap acts as a donor, and one that is negative as an acceptor, while a neutral one may still be a deep trap. There two charges are given where a level lies within 0.1 eV, and a neutral defect's spread carrier counts as given up. The screening length is 2π times the in-plane polarisability. One-electron levels are Kohn–Sham eigenvalues above that method's valence band, aligned by the far atoms with no charge correction. They're among the ten bands on either side of the last filled one, less those that spread over the cell. Without spin or spin–orbit coupling each holds two electrons. HSE06's solid reservoirs have r²SCAN+rVV10's cells, which are scaled to its own minimum unless they hold layers, chains or molecules. In a limit that is rich in one of the host's elements, the monolayer sets the other's, and no further compound is considered. A method in which the monolayer is unstable against its elements has no such limits. Heights count from the bent sheet, and nearest atoms are in Å from the defect's middle, with z along the normal. Moments are Hirshfeld's. A small v is a vacancy.", "notes": ["At the charge +2, r²SCAN+rVV10 didn't hold a further hole at the defect.", "At the charge -2, r²SCAN+rVV10 didn't hold a further electron at the defect."], "host_values": {"lattice_constants_Å": {"HSE06": [4.039], "r²SCAN+rVV10": [4.007], "rev-vdW-DF2": [4.049]}, "bonds_in_HSE06_Å": {"In–Se": [2.65], "In–In": [2.8]}, "band_gap_eV": {"HSE06": 2.27, "screened hybrid": 3.18, "r²SCAN+rVV10": 2.07, "rev-vdW-DF2": 1.46, "r²SCAN+rVV10 with spin–orbit coupling": 2.05, "G₀W₀ from r²SCAN, on HSE06's structure": 3.02}, "valence_band_from_the_vacuum_eV": {"HSE06": -6.43, "screened hybrid": -6.95, "r²SCAN+rVV10": -6.27, "rev-vdW-DF2": -6.16, "r²SCAN+rVV10 with spin–orbit coupling": -6.24}, "static_screening_length_in_r²SCAN+rVV10_Å": 40.1, "carriers_trapped_by_the_perfect_sheet": {"about": "In the same cells and methods, the sheet with no defect was searched for a pair of holes or of electrons that traps itself, from joined atoms and broken bonds, and in HSE06 for a single carrier, from a few distortions. A positive depth means that they are lower trapped than in the band, and a negative one that the state is metastable. No barrier to trapping was calculated, and none of this was checked against a measurement.", "states": [{"carriers": "a hole", "structure_in_HSE06": "No bond is made or broken. The largest moment is 0.09 μB, on Se.", "transition": "(+1/0)", "above_the_valence_band_eV": {"HSE06": -0.24, "screened hybrid": 0.2}}, {"carriers": "two holes", "structure_in_HSE06": "One In lies 1.09 Å outwards from a site of In, with 3 Se at 2.52 Å. One In lies 1.09 Å outwards from a site of In, with 3 Se at 2.52 Å. Those two sites are 2.80 Å apart, one above the other.", "transition": "(+2/0)", "above_the_valence_band_eV": {"HSE06": -0.41, "screened hybrid": -0.05, "r²SCAN+rVV10": -0.74}}]}, "formation_energy_eV_per_formula_unit": {"HSE06": -1.29, "r²SCAN+rVV10": -1.2, "rev-vdW-DF2": -0.89}}, "formation_energy_when_neutral_eV": {"from hcp Mg and solid In (I4/mmm)": {"HSE06": 0.0, "r²SCAN+rVV10": 0.0, "rev-vdW-DF2": -0.15}, "on the two limits": "They are lower bounds, since a guest's own compounds with the host's elements may form first, which can raise them by several eV.", "In-rich, with Mg from hcp Mg": {"HSE06": 0.0, "r²SCAN+rVV10": 0.0, "rev-vdW-DF2": -0.15}, "Se-rich, with Mg from hcp Mg": {"HSE06": -1.29, "r²SCAN+rVV10": -1.2, "rev-vdW-DF2": -1.04}}, "charge_with_the_Fermi_level_at_mid_gap": {"HSE06": "0 or -1", "screened hybrid": "0 or -1", "r²SCAN+rVV10": "-1", "rev-vdW-DF2": "0 or -1"}, "charges_stable_within_the_gap": {"HSE06": [1, 0, -1], "screened hybrid": [1, 0, -1]}, "charge_transition_levels": [{"transition": "(+1/0)", "from_the_vacuum_eV": {"HSE06": -5.73, "screened hybrid": -5.91, "r²SCAN+rVV10": -5.98, "rev-vdW-DF2": -5.93, "r²SCAN+rVV10 with spin–orbit coupling": -5.97}, "above_the_valence_band_eV": {"HSE06": 0.71, "screened hybrid": 1.03, "r²SCAN+rVV10": 0.29, "rev-vdW-DF2": 0.22, "r²SCAN+rVV10 with spin–orbit coupling": 0.27}, "below_the_conduction_band_eV": {"HSE06": 1.56, "screened hybrid": 2.15, "r²SCAN+rVV10": 1.78, "rev-vdW-DF2": 1.24, "r²SCAN+rVV10 with spin–orbit coupling": 1.78}}, {"transition": "(0/-1)", "from_the_vacuum_eV": {"HSE06": -5.33, "screened hybrid": -5.37, "r²SCAN+rVV10": -5.36, "rev-vdW-DF2": -5.42, "r²SCAN+rVV10 with spin–orbit coupling": -5.35}, "above_the_valence_band_eV": {"HSE06": 1.11, "screened hybrid": 1.58, "r²SCAN+rVV10": 0.91, "rev-vdW-DF2": 0.74, "r²SCAN+rVV10 with spin–orbit coupling": 0.89}, "below_the_conduction_band_eV": {"HSE06": 1.16, "screened hybrid": 1.6, "r²SCAN+rVV10": 1.16, "rev-vdW-DF2": 0.73, "r²SCAN+rVV10 with spin–orbit coupling": 1.16}}], "agreement_of_the_methods": "HSE06, r²SCAN+rVV10 and rev-vdW-DF2 disagree on the sign of the formation energy from the elements, and span 0.15 eV, or 100% of the largest. HSE06, screened hybrid, r²SCAN+rVV10 and rev-vdW-DF2 agree on its charge at mid-gap, though a level lies close to there. From the vacuum, the 4 functionals' (+1/0) levels span 0.25 eV, or 11% of HSE06's gap. From the vacuum, the 4 functionals' (0/-1) levels span 0.09 eV, or 4% of HSE06's gap.", "states": [{"charge": 1, "method": "HSE06", "net_spin_μB": 0, "structure": "One Mg lies 1.20 Å outwards from a site of In, with 3 Se at 2.49 Å. From it, that site's other neighbours are 1 In at 4.98 Å.", "Bader_charges_e": ["Mg +1.60"], "one_electron_levels_in_the_gap_eV": {"HSE06": ["2.12: empty, 56% on Se, 43% on In"], "r²SCAN+rVV10 with spin–orbit coupling": ["1.74 (×2): empty"]}, "charge_correction_eV": 0.71, "nearest_atoms": ["Mg 0.00 0.00 2.55", "Se 2.15 -1.24 2.73", "Se 0.00 2.48 2.73", "Se -2.15 -1.24 2.73", "In 0.00 0.00 -2.42", "In -4.07 0.02 1.47", "In -2.06 3.52 1.47", "In 2.05 3.52 1.47", "In -2.02 -3.54 1.47", "In 2.02 -3.54 1.47", "In 4.07 0.02 1.47"]}, {"charge": 0, "method": "HSE06", "net_spin_μB": 1, "structure": "One Mg lies 0.46 Å outwards from a site of In, with 3 Se at 2.53 Å and 1 In at 3.30 Å.", "largest_moments_μB": ["In 0.37", "Mg 0.12", "Se 0.12", "Se 0.12", "Se 0.12"], "Bader_charges_e": ["Mg +1.57"], "one_electron_levels_in_the_gap_eV": {"HSE06": ["0.14: up, filled, 60% on Se, 33% on In, 7% on Mg", "1.37: down, empty, 46% on Se, 41% on In, 13% on Mg"], "r²SCAN+rVV10 with spin–orbit coupling": ["0.11: filled", "0.89: empty"]}, "nearest_atoms": ["Mg 0.00 0.00 1.89", "Se -2.08 -1.20 2.66", "Se 0.00 2.41 2.66", "Se 2.09 -1.20 2.66", "In 0.00 0.00 -1.42", "In -2.02 -3.52 1.44", "In 2.04 3.51 1.44", "In -4.06 0.01 1.44", "In -2.03 3.51 1.44", "In 2.03 -3.52 1.43", "In 4.07 0.01 1.44"], "next_states_found": [{"higher_by_eV": {"HSE06": 0.67}, "net_spin_μB": 1, "structure": "One In lies 1.98 Å outwards from a site of In, with 3 Se at 2.66 Å. One Mg lies 1.01 Å outwards from a site of In, with 3 Se at 2.49 Å. Those two sites are 2.80 Å apart, one above the other."}]}, {"charge": -1, "method": "HSE06", "net_spin_μB": 0, "structure": "One Mg lies 0.32 Å outwards from a site of In, with 3 Se at 2.59 Å and 1 In at 2.88 Å.", "Bader_charges_e": ["Mg +1.57"], "one_electron_levels_in_the_gap_eV": {"HSE06": ["0.09 (×2): filled, 66% on Se, 34% on In", "0.40: filled, 57% on Se, 33% on In, 10% on Mg"], "r²SCAN+rVV10 with spin–orbit coupling": ["0.01 (×2): filled", "0.09 (×4): filled", "0.41 (×2): filled"]}, "charge_correction_eV": 0.68, "nearest_atoms": ["Mg 0.00 0.00 1.77", "In 0.00 0.00 -1.10", "Se 0.00 2.39 2.76", "Se -2.07 -1.20 2.76", "Se 2.07 -1.20 2.75", "In 1.98 3.47 1.42", "In -1.97 3.47 1.42", "In 2.02 -3.44 1.42", "In 3.99 -0.02 1.42", "In -3.99 -0.02 1.43", "In -2.02 -3.44 1.43"]}], "run_times": ["r²SCAN+rVV10 single point in our DFT code (36 atoms): 12 s on 4 vCPUs (AMD EPYC).", "r²SCAN+rVV10 rough relaxations of the search, up to eight in turn, in our DFT code, 17 runs (36 atoms): 29 to 1,135 s each on 4 vCPUs (AMD EPYC, Intel Xeon).", "relaxations with a learned potential, and not DFT (36 atoms): 7 s on one shared H100.", "relaxations with the learned potential PET-MAD, and not DFT (36 atoms): 66 s on 16 vCPUs (AMD EPYC).", "r²SCAN+rVV10 single point in our DFT code, 5 runs (144 atoms): 72 to 118 s each on 16 vCPUs (AMD EPYC).", "r²SCAN+rVV10 relaxation in our DFT code, 6 runs (144 atoms): 183 to 523 s each on 16 vCPUs (AMD EPYC, Intel Xeon).", "HSE06 single point in our DFT code (144 atoms): 15 s on one H200.", "HSE06 relaxation in our DFT code, 7 runs (144 atoms): 14 to 34 s each on one H200.", "HSE06 search for a lower electronic state in our DFT code, 3 runs (144 atoms): 45 to 58 s each on one H200.", "r²SCAN+rVV10 search for a lower electronic state in our DFT code, 3 runs (144 atoms): 376 to 445 s each on 16 vCPUs (AMD EPYC, Intel Xeon).", "screened hybrid single point in our DFT code (144 atoms): 53 s on one H200.", "screened hybrid single point with a search for a lower electronic state in our DFT code, 3 runs (144 atoms): 68 to 154 s each on one H200.", "rev-vdW-DF2 single point in our DFT code (144 atoms): 48 s on 16 vCPUs (AMD EPYC).", "rev-vdW-DF2 relaxation with a search for a lower electronic state in our DFT code, 3 runs (144 atoms): 87 to 426 s each on 16 vCPUs (AMD EPYC, Intel Xeon).", "r²SCAN+rVV10 spin–orbit single point in our DFT code (144 atoms): 18 s on one H200.", "r²SCAN+rVV10 spin–orbit single point with a search for a lower electronic state in our DFT code, 3 runs (144 atoms): 22 to 46 s each on one H200."]}